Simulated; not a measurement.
{"formula": "Ti2FeRhSb2", "space_group": "R3m", "property": "surface energy and work function", "of": {"face": "(0 1 -1 2)", "terminations": ["2 Sb, with FeRh at 0.85 Å beneath it as cut", "2 Ti, with FeRh at 0.88 Å beneath it as cut"]}, "method": {"name": "r²SCAN on a slab", "program": "dft", "known_error": "In our r²SCAN tests on four faces of Fe and Ni, work functions were 0.25 to 1.0 eV too low, and Fe's mean surface energy matched measurement; other magnets' are untested."}, "notes": ["The slab was started in the crystal's magnetic order, and no other was tried at the face.", "The surface stress is rough: in our test on one face of a metal, it went from 0.8 to 1.9 N/m with the mesh and the thickness.", "The moments are sizes, for each element's outermost atoms, however deep those lie. Each is within a sphere whose radius is about 0.4 of its atom's shortest bond, so a change in that bond at the face changes the value by that alone.", "The slab's two sides differ, so its energy and stress are their means, and any pair of numbers is in the order of the terminations.", "The slab is bare and stoichiometric. A learned potential (PET-OMat) chose its cut and starting positions, from which r²SCAN relaxed it, with its middle held. A reconstruction may have been missed, and no other thickness was tried.", "The values leave out spin–orbit coupling.", "The remaining notes are on the crystal's structure and ground state.", "r²SCAN puts the magnetic metals Cr, Fe and Co too low in energy beside many of their compounds, so one that has been made can seem unstable, most of all where that element is among its competing phases.", "r²SCAN can give a metal moments that are too large, or that the real one lacks, and can choose the wrong order."], "structure": {"cell": {"a": 4.254, "c": 21.157}, "sites": [["Ti", "3a", 0, 0, 0], ["Ti", "3a", 0, 0, 0.4957], ["Fe", "3a", 0, 0, 0.1232], ["Rh", "3a", 0, 0, 0.6246], ["Sb", "3a", 0, 0, 0.2437], ["Sb", "3a", 0, 0, 0.7498]], "relaxed_in": "r²SCAN", "starting_structure": "a calculated one, made by putting other elements into a structure from the Materials Project or the Crystallography Open Database and relaxing it with the learned potential PET-OMat", "slab": {"atoms": 36, "thickness_A": 10.4, "surface_cell": {"a": 4.25, "b": 14.94, "gamma": 90.0}}}, "values": {"mean_surface_energy_J_per_m2": 1.66, "work_function_eV": [4.85, 3.46], "mean_tensile_surface_stress_averaged_over_directions_N_per_m": 0.6, "outer_atoms_move_out_from_slab_middle_A": [{"Sb": -0.12}, {"Ti": -0.16}], "moment_within_spheres_of_topmost_atoms_μB": [{"Fe": 2.39, "Ti": 0.4}, {"Fe": 1.95, "Ti": 0.74}], "their_moment_within_spheres_in_the_crystal_μB": [{"Fe": 1.93, "Ti": 0.55}, {"Fe": 1.93, "Ti": 0.55}]}, "ground_state": {"method": "r²SCAN", "program": "dft", "energy_above_hull_meV_per_atom": 21, "magnetic_order": "antiferromagnetic"}, "notes_on_the_results": {"notes": ["The cut breaks 18.9 Ti–Sb (2.97 to 3.10 Å), 3.1 Fe–Sb (2.60 Å), 3.1 Rh–Sb (2.65 Å), 3.1 Ti–Fe (2.59 Å) and 3.1 Ti–Rh (2.61 Å) bonds per nm², for the two new faces together."]}, "run_times": {"this_property": ["The learned potential PET-OMat, first guess at the structure, which DFT may not use (12 atoms): 8 s on 4 vCPUs (Intel Xeon).", "The learned potential PET-OMat, screening and relaxations of candidate slabs, 3 runs (at most 96 atoms): from 48 s (1 face) to 2.6 min (12 faces) on 16 vCPUs (AMD EPYC), summing to 4.7 min.", "r²SCAN relaxation in a fixed cell, 4 runs (spin-polarised, cell with vacuum): from 27 s (12 atoms, 81 k-points, 4 steps) to 21 min (72 atoms, 15 k-points, 6 steps) on 16 vCPUs (Intel Xeon), summing to 28 min.", "r²SCAN single point, 8 runs (spin-polarised): from 45 s (12 atoms, 845 k-points) to 17 min (72 atoms, 28 k-points, cell with vacuum) on 16 vCPUs, summing to 40 min.", "Together these used 20 vCPU-hours.", "These runs were for 4 cuts of its faces together."]}}